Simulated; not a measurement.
{"formula": "Tl2Ba4Cu2HgO10", "space_group": "I4/mmm", "property": "a calculation that gave no result", "of": {"calculation": "magnetocrystalline anisotropy", "settings": {"functional": "r2SCAN", "self-consistent": false}}, "method": {"name": "magnetocrystalline anisotropy, for the crystal as relaxed in r²SCAN+U (U = 3 eV on Cu)", "program": "dft"}, "notes": ["The remaining notes are on the crystal's structure and ground state.", "In our tests on ten oxides and oxychlorides of divalent Cu, the gap in r²SCAN with a U missed measured ones by 0.4 eV on average, and was from 1.0 too narrow to 0.4 too wide.", "r²SCAN+U can choose the wrong magnetic order, or give one to a crystal that really has none.", "Where Cu is beyond divalent, the gap and the moments can be false: r²SCAN with a U gave both to LaCuO₃, whose films are paramagnetic metals (Wang et al., arXiv:2504.07369, 2025)."], "structure": {"cell": {"a": 3.888, "c": 42.727}, "sites": [["Tl", "4e", 0, 0, 0.2237], ["Ba", "4e", 0, 0, 0.3433], ["Ba", "4e", 0, 0, 0.4315], ["Cu", "4e", 0, 0, 0.1126], ["Hg", "2a", 0, 0, 0], ["O", "4e", 0, 0, 0.0462], ["O", "4e", 0, 0, 0.1773], ["O", "4e", 0, 0, 0.2712], ["O", "8g", 0, 0.5, 0.1125]], "relaxed_in": "r²SCAN+U (U = 3 eV on Cu)", "starting_structure": "a calculated one from the Materials Project"}, "ground_state": {"method": "r²SCAN+U", "program": "dft", "energy_above_hull_meV_per_atom": 1, "magnetic_order": "antiferromagnetic"}, "notes_on_the_results": {"notes": ["The anisotropy is not settled, since the spins' response to spin–orbit coupling could not be solved in second variation. Self-consistent runs, which don't need that response, weren't made."]}, "run_times": {"this_calculation": ["r²SCAN single point with force-theorem magnetic anisotropy, stopped by an error (38 atoms, 30 k-points, spin-polarised): 2.9 min on 16 vCPUs (AMD EPYC).", "r²SCAN single point (38 atoms, 30 k-points, spin-polarised): 72 s on 16 vCPUs (AMD EPYC).", "pymatgen, Ewald sums of magnetic dipoles: 1 s on 4 vCPUs (Intel Xeon).", "Together these used 66 vCPU-minutes."]}}